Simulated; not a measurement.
{"formula": "Ga2Al2GeO8", "space_group": "C2/m", "property": "lattice thermal conductivity", "of": {"temperature_K": 300}, "method": {"name": "the phonons' Boltzmann equation with three-phonon, four-phonon and isotope scattering, and wave-like tunnelling between branches, on forces from r²SCAN", "program": "The DFT code, phono3py 4.13 and FourPhonon 1.3, with our own scripts for the force constants", "known_error": "In our test of r²SCAN near 300 K on 44 crystals that are bonded in three dimensions, it lay typically 13% above single crystals' measured values and 50% above polycrystals', and one in ten was off by a factor of 2."}, "notes": ["The conductivity is a mean over directions, for the perfect lattice as it is at 0 K, whether or not that survives to this temperature.", "The force constants were fitted to the forces in 108 randomly displaced supercells, with Born charges found by perturbation theory with r²SCAN.", "The strongest bonds set the cubic forces' share, which says little of a loosely held atom.", "The carriers' medians are weighted by the heat that each mode carries, and that of the free path needn't be the product of the other two. These medians follow whichever modes still carry the heat, so more scattering can raise them.", "The carriers' speed along a direction is only its part that way, and the figures that name no direction are of the mean.", "Branches are counted from the lowest at each wavevector.", "The phonons' mesh has 850 wavevectors, and a listed mode's share of the heat is that of all its equivalent wavevectors together. The modes nearest Γ also stand for the longer waves that the mesh misses, so their shares, and those of the lowest frequencies, depend on the mesh.", "Tunnelling between branches is in the conductivity, and is left out of the shares of the heat and of the medians.", "The grains' walls are taken to scatter every phonon. The values by axis within one grain include tunnelling.", "The crystal is taken as perfectly ordered, and any mixing of its elements on one kind of site, as in a solid solution, would usually lower the conductivity, and greatly if their masses differ widely.", "An element's sites are numbered in the order in which the structure lists them.", "Wavevectors q are in the reciprocal axes of the conventional cell.", "The remaining notes are on the crystal's structure and ground state.", "The gap in r²SCAN is typically 20 to 30% too narrow, by our tests."], "values": {"conductivity_W_per_m_K": 22, "conductivity_by_axis_W_per_m_K": {"a": 14, "b": 35, "c": 17}, "principal_conductivities_W_per_m_K": [14, 18, 35], "isotopically_pure_conductivity_W_per_m_K": 23, "conductivity_in_100_nm_grains_W_per_m_K": 12, "conductivity_by_axis_within_one_100_nm_grain_W_per_m_K": {"a": 6.1, "b": 22, "c": 7.7}, "frequency_below_which_heat_is_carried_in_100_nm_grains_cm-1": {"50%": 139, "90%": 302}, "percent_of_heat_by_the_lowest_three_branches_in_100_nm_grains": 53, "lattice_thermal_diffusivity_mm2_per_s": 8.1, "isochoric_heat_capacity_MJ_per_m3_K": 2.76, "heat_carriers": {"median_free_path_nm": 79, "median_speed_km_per_s": 4.1, "median_lifetime_ps": 17, "percent_of_heat_capacity_that_carries_half_the_heat": 0.98}, "heat_carriers_along_the_best_direction": {"median_speed_km_per_s": 3.3, "median_lifetime_ps": 11, "percent_of_heat_capacity_that_carries_half_the_heat": 1.7}, "heat_carriers_along_the_worst_direction": {"median_speed_km_per_s": 3.2, "median_lifetime_ps": 30, "percent_of_heat_capacity_that_carries_half_the_heat": 0.23}, "frequency_below_which_heat_is_carried_cm-1": {"50%": 92, "90%": 238}, "percent_of_heat_by_frequency_cm-1": {"0 to 50": 19, "50 to 100": 34, "100 to 150": 20, "150 to 200": 12, "200 to 250": 6, "250 to 300": 3, "300 to 350": 2, "over 350": 4}, "percent_of_heat_by_branch": {"1": 22, "2": 25, "3": 24, "4": 6, "5": 4, "6": 4, "7 to 39": 15}, "modes_that_carry_the_most_heat": [{"branch": 3, "at": "q = (1/5, 0, 0)", "equivalent_wavevectors": 2, "frequency_cm-1": 46, "speed_km_per_s": 6.9, "lifetime_ps": 98, "percent_of_heat": 2.8}, {"branch": 2, "at": "q = (0, 1/17, 0)", "equivalent_wavevectors": 2, "frequency_cm-1": 33, "speed_km_per_s": 5.0, "lifetime_ps": 160, "percent_of_heat": 2.3}, {"branch": 3, "at": "q = (0, 1/17, 0)", "equivalent_wavevectors": 2, "frequency_cm-1": 60, "speed_km_per_s": 8.9, "lifetime_ps": 48, "percent_of_heat": 2.2}, {"branch": 3, "at": "q = (1/5, 1/17, 0)", "equivalent_wavevectors": 4, "frequency_cm-1": 76, "speed_km_per_s": 8.0, "lifetime_ps": 31, "percent_of_heat": 2.0}, {"branch": 3, "at": "q = (0, 0, 1/5)", "equivalent_wavevectors": 2, "frequency_cm-1": 74, "speed_km_per_s": 8.0, "lifetime_ps": 51, "percent_of_heat": 2.0}, {"branch": 3, "at": "q = (1/5, 0, −1/5)", "equivalent_wavevectors": 2, "frequency_cm-1": 62, "speed_km_per_s": 8.2, "lifetime_ps": 45, "percent_of_heat": 1.9}, {"branch": 2, "at": "q = (1/5, 1/17, −1/5)", "equivalent_wavevectors": 4, "frequency_cm-1": 51, "speed_km_per_s": 5.1, "lifetime_ps": 67, "percent_of_heat": 1.8}, {"branch": 3, "at": "q = (1/5, 1/17, −1/5)", "equivalent_wavevectors": 4, "frequency_cm-1": 84, "speed_km_per_s": 8.0, "lifetime_ps": 25, "percent_of_heat": 1.7}], "heat_capacity_weighted_anharmonic_linewidth_percent_of_frequency": 0.96, "cubic_forces_at_classical_thermal_displacements_percent_of_harmonic": 13, "four_phonon_percent_of_heat_carrying_phonons_scattering": 3, "tunnelling_percent_of_conductivity": 1}, "structure": {"cell": {"a": 11.919, "b": 2.943, "c": 9.282, "beta": 125.06}, "sites": [["Ga", "4i", 0.4603, 0, 0.2836], ["Al", "4i", 0.2438, 0, 0.6362], ["Ge", "2a", 0, 0, 0], ["O", "4i", 0.1155, 0, 0.6905], ["O", "4i", 0.1596, 0, 0.2228], ["O", "4i", 0.3517, 0, 0.5364], ["O", "4i", 0.4339, 0, 0.0677]], "relaxed_in": "r²SCAN", "starting_structure": "a calculated one from the Open Quantum Materials Database"}, "ground_state": {"method": "r²SCAN", "program": "dft", "energy_above_hull_meV_per_atom": 5, "magnetic_order": "none"}, "notes_on_the_results": {"notes": ["The direction of the lowest principal value lies 9° from a.", "The conductivity would be 3% higher without four-phonon scattering, and 1% lower in the relaxation-time approximation.", "Our own correction for the longest sound waves, which phono3py's mesh samples poorly, gives 13% of the conductivity.", "By the fitted force constants, the lowest optical mode at Γ is 118 cm⁻¹, moving the atoms mostly along b, with 83% of its kinetic energy on Ga and 16% on O (14% on O1); and the lowest mode of the waves that double the cell, at the zone-boundary point q = (1, 0, 0), is 81 cm⁻¹, with 42% of its kinetic energy on O (15% on O1 and 13% on O4), 36% on Ge and 20% on Ga. A mode can be low because its atoms are heavy, so these shares needn't show which atom is held most loosely.", "A separate calculation of its harmonic spectrum, by frozen waves, found no imaginary mode at its own wavevectors."]}, "run_times": {"this_property": ["Drawing of randomly displaced supercells: 2 s on 4 vCPUs (AMD EPYC).", "r²SCAN single point, 50 runs: from 7 s (65 atoms, 2×2×2 k-mesh) to 15 s (65 atoms, 10 k-points) on 16 vCPUs (AMD EPYC), summing to 8.0 min.", "r²SCAN single point, 62 runs: from 10 s (52 atoms, 4 k-points) to 24 s (39 atoms, 18 k-points) on 4 vCPUs (AMD EPYC), summing to 16 min.", "r²SCAN DFPT permittivity and Born charges with their ground state (13 atoms, 81 k-points, further k-points of its own for the field's response): 11 s on 16 vCPUs (AMD EPYC).", "phono3py and FourPhonon, phonon Boltzmann transport with three-phonon scattering and randomly sampled four-phonon processes, after a fit of force constants to given forces (13 atoms, 850 three-phonon q-points): 6.2 min on 16 vCPUs (AMD EPYC).", "Together these used 4.9 vCPU-hours."]}}